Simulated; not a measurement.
{"defect": "interstitial O", "stack": "monoclinic HfO₂(001) between TaC(001) electrodes", "series": ["Interstitial O, in a stack of monoclinic HfO₂(001) between TaC(001) electrodes, by its depth", "Interstitial O at the interface, for monoclinic HfO₂ between electrodes, by the electrode", "Interstitials at interface 1, in a stack of monoclinic HfO₂(001) between TaC(001) electrodes, by the element"], "model": "The clean cell has 310 atoms and an area of 132 Å², with sides of 11.5 and 11.6 Å. It repeats the electrode and the oxide with no vacuum, so it's a shorted capacitor with two interfaces, whose outer planes of metal are 19.3 Å apart. The electrode is 5 atomic planes of rock-salt TaC(001). It's strained by +1.8% and +0.5% in the plane, to fit the oxide, which has r²SCAN's lattice. The oxide has its exact formula, with no further oxygen for the electrode. From interface 1 to 2, its planes of 10 cations have 13, 17, 20, 20, 20, 18 and 12 O atoms before, between and after them. The electrode has drawn O outwards, so that the oxide's outer layers are rebuilt and have O vacancies of their own. The learned potential PET-MAD annealed its faces from 2200 K, with springs that kept the electrode whole and the layers from mixing. r²SCAN took the lowest of 2 such stacks, tried 14 local disturbances on it (none of the last round lowered it by over 0.06 eV), and relaxed its atoms and period. It is one model, and a real interface has many structures. ", "method": "Plane-wave PAW DFT, with waves that fade out about a cutoff of 510 eV and end at 561, a shifted 2×2×1 k-mesh and 0.2 eV of Gaussian smearing, extrapolated to none. The meta-GGA r²SCAN relaxed all the atoms. The screened hybrid HSE06, the meta-GGA LAK and the GGA PBEsol are single points on its structures. Each functional's last run had a search for lower electronic states, and a free spin unless a note says otherwise. A hybrid gives the oxide the widest gap of these, and is the least suited to the metal. The learned potential PET-MAD tried it in 14 voids of this region, and relaxed 30 more starts around the best. r²SCAN relaxed 3 of the resulting forms. Before r²SCAN's lowest form was chosen, another learned potential relaxed 64 distortions of the best so far, which gave no new form to try. The lattice is the clean stack's. Every formation energy includes r²SCAN's step to a 4×4×1 mesh, which is +0.01 eV. The oxide's band edges are its bulk's in the same functional, lined up by the potential at its inner atoms. The cell is neutral, so any charge on the defect comes from the electrodes, whose Fermi level sets it. Every value is for this cell's 7.5 × 10¹³ defects per cm², with no correction to a lone defect. Inside the oxide that density favours smaller charges, lowers a positive defect's levels and raises a negative one's. No value has vibrations or temperature.", "known_errors": "Against 10 measured barriers for electrons, in stacks with stoichiometric interfaces, HSE06 was 1.34 eV off on average (42% of their size), mostly too low. That failed our check, as it did no better between like cases than predicting no change. Against 8 measured barriers for electrons, in stacks with oxidised interfaces, HSE06 was 0.80 eV off on average (25% of their size), mostly too low. That failed our check, as it did no better between like cases than predicting no change. A defect's shift of the barrier had the measured sign in 9 of 9 cases in HSE06, as a median over sites, though 7 of those medians were under 0.1 eV. No formation energy or size of a shift was checked. Where this model's barriers differ from a real gate's, a defect inside the oxide can take another charge there, and its energy differs by about its charge times that. In r²SCAN, doubling the cell's area (at one k-point) lowered the formation energies of charged defects inside the oxide by 0.07 to 0.21 eV in HfO₂ (four cases, averaging 3.5% of their mean size) and by 0.4 to 0.5 eV in SiO₂ (three, 23%). It moved two in amorphous Al₂O₃ by −0.1 and +0.7 eV, the second of which had rebuilt the small cell's glass, and two at an interface by up to 0.06 eV. A harder search, from other random starts, agreed within 0.02 eV in 22 of 23 sampled cases, and lowered one O vacancy in a glass by 1.4 eV (23%). Both used only PET-MAD. Further starts from another learned potential lowered 5 of 50 cases by over 0.1 eV, by a median of 0.4 eV (19%) and up to 4.8, and the method says whether this case had those. No search annealed, so a lower form can still be missed, above all in a glass.", "notes": ["In r²SCAN the bonding also changed over 5 Å from the defect (O131–Hf142 and O137–Hf148), which is particular to this model, and the bands' shifts include that dipole. Atoms there moved by up to 1.1 Å, so in another cell the energy could differ by half an eV or more."], "conventions": "A formation energy exchanges atoms with O₂ molecules. Edges and peaks count from the Fermi level, and the near atoms' places from the defect, with z rising through the oxide from interface 1 to 2. The barrier runs from the Fermi level to the oxide's conduction edge. The bands' shift fades towards a far electrode because the two are shorted. The barrier's shift follows that of the bands back to the nearer interface, and a positive one raises the electrode's effective work function. A peak is one in the density of Kohn–Sham states on the oxide's atoms near the defect, between −5 and +2.8 eV, and isn't a charge transition level. An orbital of both spins that lay wholly on those atoms would count as two states.", "formation_energy_eV": {"HSE06": -3.62, "LAK": -4.2, "r²SCAN": -3.99, "PBEsol": -3.64}, "shift_of_that_barrier_eV": {"HSE06": 0.34, "LAK": 0.33, "r²SCAN": 0.32, "PBEsol": 0.29}, "agreement_of_the_functionals": {"formation_energy": "the same sign in all, with a spread of 0.58 eV, or 15% of its mean size", "shift_of_the_barrier": "the same sign in all, with a spread of 0.05 eV, or 16% of its mean size"}, "relaxed_structure": {"r²SCAN": {"bonds_angstrom": {"O311": {"Hf141": 1.9, "Hf150": 1.93}}, "new_bonds_between_host_atoms_angstrom": {"Ta119–O140": 2.21, "O131–Hf142": 2.22, "O140–Hf145": 2.07, "O140–Hf147": 2.3, "Hf147–O161": 2.56}, "broken_bonds_angstrom": {"O137–Hf148": 3.1, "O140–Hf141": 2.96, "O140–Hf150": 3.56}, "largest_move_of_a_host_atom_angstrom": {"within 5 Å": 2.17, "beyond": 1.13}, "near_atoms_angstrom": {"O311": [0.0, 0.0, 0.0], "Hf141": [-1.7, -0.29, 0.79], "Hf150": [1.33, 0.91, 1.05], "C114": [-0.37, -0.08, -2.53], "O134": [2.53, 0.29], "O170": [0.08, 0.32, 2.61], "O135": [0.38, -2.65, -0.43], "O140": [-1.54, 2.4, -0.43], "O155": [0.42, 2.69, 1.25], "O159": [2.23, -1.03, 1.75], "O151": [-1.6, -2.19, 1.34], "Ta118": [1.82, -2.55], "O132": [-3.1, -0.51, -0.51], "Hf144": [2.41, -2.15, -0.25], "O156": [-2.42, 1.29, 1.84], "Ta119": [2.09, -2.51], "Ta125": [0.04, -2.3, -2.54]}}}, "electrons": {"HSE06": {"those_edges_as_the_layer_of_defects_shifts_them_eV": {"valence": -4.57, "conduction": 1.11}, "peaks_that_it_adds_in_that_gap": [{"eV": -4.1, "state": "filled", "states_on_the_near_atoms": 1.6, "mostly_on": ["O311", "O140", "O135"]}], "bader_electrons_gained_by_the_electrode": -0.94, "bader_charges": {"O311": -1.28, "Hf141": 2.67, "Hf150": 2.67}, "their_changes_from_the_clean_stack": {"Hf141": 0.0, "Hf150": -0.02}, "spin_on_the_near_atoms_muB": 0.0, "shift_of_the_oxide's_bands_eV_by_distance_from_that_interface": {"5 Å": 0.25, "8 Å": 0.21, "10 Å": 0.16, "13 Å": 0.12, "15 Å": 0.07}}, "LAK": {"those_edges_as_the_layer_of_defects_shifts_them_eV": {"valence": -3.94}, "peaks_that_it_adds_in_that_gap": [{"eV": -3.49, "state": "filled", "states_on_the_near_atoms": 1.7, "mostly_on": ["O311", "O140", "O135"]}], "bader_electrons_gained_by_the_electrode": -0.94, "bader_charges": {"O311": -1.29, "Hf141": 2.67, "Hf150": 2.68}, "their_changes_from_the_clean_stack": {"Hf141": 0.0, "Hf150": -0.02}, "spin_on_the_near_atoms_muB": 0.0, "shift_of_the_oxide's_bands_eV_by_distance_from_that_interface": {"5 Å": 0.23, "8 Å": 0.2, "10 Å": 0.15, "13 Å": 0.11, "15 Å": 0.07}}, "r²SCAN": {"oxide_edges_nearest_the_defect_in_the_clean_stack_eV": {"valence": -4.0}, "those_edges_as_the_layer_of_defects_shifts_them_eV": {"valence": -3.78, "conduction": 0.8}, "peaks_that_it_adds_in_that_gap": [{"eV": -3.36, "state": "filled", "states_on_the_near_atoms": 1.6, "mostly_on": ["O311", "O140", "O135"]}], "bader_electrons_gained_by_the_electrode": -0.92, "bader_charges": {"O311": -1.26, "Hf141": 2.62, "Hf150": 2.62}, "their_changes_from_the_clean_stack": {"Hf141": 0.0, "Hf150": -0.02}, "spin_on_the_near_atoms_muB": 0.0, "shift_of_the_oxide's_bands_eV_by_distance_from_that_interface": {"5 Å": 0.23, "8 Å": 0.19, "10 Å": 0.15, "13 Å": 0.11, "15 Å": 0.06}}, "PBEsol": {"those_edges_as_the_layer_of_defects_shifts_them_eV": {"valence": -3.32, "conduction": 0.65}, "peaks_that_it_adds_in_that_gap": [{"eV": -2.97, "state": "filled", "states_on_the_near_atoms": 1.5, "mostly_on": ["O311", "O140", "O135"]}], "bader_electrons_gained_by_the_electrode": -0.85, "bader_charges": {"O311": -1.2, "Hf141": 2.51, "Hf150": 2.51}, "their_changes_from_the_clean_stack": {"Hf141": 0.0, "Hf150": -0.02}, "spin_on_the_near_atoms_muB": 0.0, "shift_of_the_oxide's_bands_eV_by_distance_from_that_interface": {"5 Å": 0.2, "8 Å": 0.17, "10 Å": 0.13, "13 Å": 0.09, "15 Å": 0.05}}}, "run_times": ["survey of an interstitial's places with the learned potential PET-MAD (311 atoms): 309 s on 16 vCPUs (AMD EPYC).", "search of the defect's forms with the learned potential PET-MAD (311 atoms): 667 s on 16 vCPUs (AMD EPYC).", "relaxation with r²SCAN, 5 runs (310 to 311 atoms): 148 to 546 s each on 32 vCPUs (AMD EPYC, Intel Xeon).", "single point with r²SCAN, 4 runs (310 to 311 atoms): 524 to 1,803 s each on 32 vCPUs (AMD EPYC, Intel Xeon).", "relaxations with a learned potential, and not DFT (311 atoms): 19 s on one shared H100.", "single point with HSE06, 2 runs (310 to 311 atoms): 305 to 372 s each on one H200.", "single point with LAK, 2 runs (310 to 311 atoms): 1,358 to 1,789 s each on 32 vCPUs (AMD EPYC, Intel Xeon).", "single point with PBEsol, 2 runs (310 to 311 atoms): 994 to 1,373 s each on 32 vCPUs (AMD EPYC, Intel Xeon)."]}